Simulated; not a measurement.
{"formula": "AmMgH4", "space_group": "Cmc2_1", "property": "relaxed structure and formation energy", "method": {"name": "r²SCAN", "program": "dft", "known_error": "On compounds of Pa to Cm in our tests, with or without rVV10, it missed over 50 measured formation enthalpies by 0.07 to 0.08 eV per atom and 147 volumes by 2.2% on average."}, "notes": ["DFT took every step of the relaxation. No distortion of lower symmetry was looked for, except any that an order of spins or orbitals brings, so the crystal may be unstable against one.", "The values with spin–orbit coupling rest on a further run, with no atom moved and the spins started along c. All the others leave it out. With Pa to Cm we haven't tested the coupling's effect on the formation energy against measurement, and it can differ much between functionals and between programs.", "The hull is built from a list of measured and predicted phases of these elements, in the same method. Most of those were relaxed by a learned potential and then loosely by DFT, which in a few left the potential's cell as it was.", "In our tests the cohesive energies of Th to Cm missed by up to 1 eV per atom.", "The density takes Am's mass number as 243.", "The states at the Fermi level are averaged over about 0.1 eV.", "The formation energy leaves out zero-point energy, which matters with so much hydrogen.", "A label such as H1 counts that element's sites, in the structure's order.", "Nearly all the compounds of Am from which the hull is built are copies of like elements' compounds, so a missing competing phase is likelier than usual.", "A partly filled 5f shell has several states in r²SCAN, and a calculation can end in one that is up to 0.1 eV per atom above the lowest, with another gap and another ranking of the magnetic orders. In our tests, r²SCAN's volumes for metals with moments on americium ran from 4 to 15% too large. In our tests against measurement, r²SCAN bound trivalent americium too weakly, by about 0.8 eV for each Am atom, and tetravalent by 0.4. So it can make americium divalent where it really isn't.", "The moments on americium are the spins alone, without the orbital moment. In trivalent americium, the usual kind, the orbital moment cancels the spin, so americium may really have no moment.", "Americium has no stable isotope, so this crystal is radioactive.", "r²SCAN can give a metal moments that are too large, or that the real one lacks, and can choose the wrong order."], "structure": {"cell": {"a": 3.78, "b": 12.804, "c": 5.604}, "sites": [["Am", "4a", 0, 0.1518, 0], ["Mg", "4a", 0, 0.4184, 0.0538], ["H", "4a", 0, 0.0549, 0.6211], ["H", "4a", 0, 0.2965, 0.2528], ["H", "4a", 0, 0.3314, 0.7782], ["H", "4a", 0, 0.4501, 0.4143]], "relaxed_in": "r²SCAN", "before_relaxation": {"source": "a guess, made by putting other elements into another crystal's structure, with its cell estimated from like compounds, by learned potentials and a fit to DFT's volumes", "space_group": "Cmc2_1", "cell": {"a": 3.803, "b": 12.941, "c": 5.483}, "sites": [["Am", "4a", 0, 0.1529, 0], ["Mg", "4a", 0, 0.4166, 0.0552], ["H", "4a", 0, 0.0668, 0.5991], ["H", "4a", 0, 0.2965, 0.2555], ["H", "4a", 0, 0.3316, 0.7773], ["H", "4a", 0, 0.4563, 0.4049]]}}, "values": {"formation_energy_eV_per_atom": -0.428, "energy_above_hull_meV_per_atom": 4, "cohesive_energy_eV_per_atom": 2.65, "band_gap_eV": 0.0, "states_at_fermi_level_per_eV_per_atom": 0.07, "unenhanced_sommerfeld_coefficient_mJ_per_K2_per_mol_of_atoms": 0.17, "density_g_per_cm3": 6.65, "volume_Å3_per_atom": 11.3, "magnetic_order": "ferromagnetic", "kind_of_order_is_decided_in_this_method": true, "net_moment_μB_per_formula_unit": 7.0, "formation_energy_with_spin_orbit_eV_per_atom": -0.417, "band_gap_with_spin_orbit_eV": 0.0, "states_at_fermi_level_with_spin_orbit_per_eV_per_atom": 0.15, "dimensions_of_bonding": 3, "is_polar": true, "nearest_neighbours_Å": {"Mg–H": 1.86, "Am–H": 2.33}, "neighbours": {"Am": "10 H at 2.33 to 2.73 Å", "Mg": "6 H at 1.86 to 2.06 Å [MgH₆ octahedron, uneven bonds, angles 66 to 105°]", "H1": "2 Mg at 1.96 Å (150° apart) and 2 Am at 2.46 and 2.73 Å", "H2": "1 Mg at 1.92 Å and 3 Am (1 at 2.33 and 2 at 2.44 Å)", "H3": "1 Mg at 1.90 Å and 3 Am (2 at 2.46 and 1 at 2.61 Å)", "H4": "2 Mg at 1.86 and 2.06 Å (126° apart) and 2 Am at 2.35 Å"}, "shortest_distances_of_other_pairs_Å": {"Am–Mg": 3.26, "Mg–Mg": 3.5, "Am–Am": 3.78}, "lowest_mixture_of_other_formulas": [{"formula": "Am4Mg3H14", "space_group": "P-62m", "share_of_atoms": 0.7, "formation_energy_eV_per_atom": -0.455, "structure_is_by_analogy": true}, {"formula": "AmMg2H6", "space_group": "P4/mmm", "share_of_atoms": 0.3, "formation_energy_eV_per_atom": -0.378, "structure_is_by_analogy": true}], "energy_above_that_mixture_meV_per_atom": 4}, "notes_on_the_results": {"notes": ["Through its 10 H, Am shares faces with 2 Am and 2 Mg, edges with 4 Am and 3 Mg, and corners with 2 Am and 2 Mg. Through its 6 H, Mg shares faces with 2 Am, edges with 3 Am, and corners with 2 Am and 4 Mg (Mg–H–Mg 126 to 150°).", "The formation energy is relative to distorted double hcp Am (antiferromagnetic in r²SCAN, unlike the real metal), hcp Mg and H₂ molecules.", "Another structure of this formula, one built by analogy in space group Cmcm, lies 49 meV per atom above the crystal.", "The relaxed crystal is itself among the listed phases, one built by analogy with a form of EuMgH₄.", "It has no gap, as the valence and conduction bands overlap, by at least 0.27 eV. DFT can miss strong correlation in the 5f bands of americium, so the real states at the Fermi level may be quite different.", "With spin–orbit coupling it has no gap, as the valence and conduction bands, of both spins together, overlap by at least 0.29 eV. Without it there is none, as they overlap by at least 0.27 eV. The two overlaps come from different k-points, so a change in them needn't all be the coupling's."]}, "run_times": {"relaxation_and_ground_state": ["r²SCAN single point (12 atoms, 72 k-points, spin-polarised): 53 s on 4 vCPUs (Intel Xeon).", "r²SCAN single point, 13 runs (spin-polarised): from 20 s (12 atoms, 360 k-points, light settings) to 83 s (24 atoms, 192 k-points, light settings) on 16 vCPUs, summing to 9.2 min.", "r²SCAN relaxation (12 atoms, 320 k-points, spin-polarised, 9 steps): 3.3 min on 16 vCPUs (Intel Xeon).", "r²SCAN single point with band energies, 7 runs (12 atoms, 756 k-points, spin-polarised): from 22 s (bands at 15 k-points) to 1.7 min (bands at 284 k-points) on 16 vCPUs, summing to 6.7 min.", "r²SCAN single point with density of states (12 atoms, 144 k-points, 1,152-point k-mesh for the density of states, spin-polarised): 37 s on 16 vCPUs (Intel Xeon).", "r²SCAN+SOC single point with density of states (12 atoms, 144 k-points, 1,152-point k-mesh for the density of states): 2.5 min on 16 vCPUs (Intel Xeon).", "r²SCAN+SOC single point with band energies (12 atoms, 144 k-points, bands at 21 k-points): 77 s on 16 vCPUs (Intel Xeon).", "Together these used 6.3 vCPU-hours."]}}